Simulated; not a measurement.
{"formula": "Sr3Sc2TeO9", "space_group": "P-3m1", "property": "point defect", "of": {"defect": "Sc vacancy"}, "method": {"name": "r²SCAN supercell at one k-point, searched from several starting structures in PBEsol, corrected for its size, and set against HSE06's band edges", "program": "VASP 6.6.1, with our DFT code for the band edges and the permittivity, and pydefect 0.10.1 for the correction"}, "notes": ["Charges from +3 to −3 were calculated, in a supercell of 90 atoms whose images lie 9.9 Å apart. There, at one mean-value k-point, away from Γ, VASP relaxed 41 defect structures with PBEsol, and then, with r²SCAN, the best at each charge that the defect held. A relaxation stops, often at its first step in the second functional, once it is predicted to gain under 4 meV more in the first or 8 meV in the second, and that gain is counted. One that runs out of steps may have up to 50 meV left. The size correction (after Kumagai and Oba) uses a static permittivity of 29 to 43 by axis.", "Only the nearest neighbours are listed, so longer bonds may be left out.", "The remaining notes are on the crystal's structure and ground state.", "The gap in r²SCAN is typically 20 to 30% too narrow, by our tests."], "caution": "Some of these results are doubtful; see the notes after them.", "structure": {"cell": {"a": 5.71, "c": 7.01}, "sites": [["Sr", "1a", 0, 0, 0], ["Sr", "2d", "1/3", "2/3", 0.3109], ["Sc", "2d", "1/3", "2/3", 0.8385], ["Te", "1b", 0, 0, 0.5], ["O", "3e", 0.5, 0, 0], ["O", "6i", 0.1582, 0.8418, 0.6572]], "relaxed_in": "r²SCAN", "starting_structure": "a guess, made by putting other elements into another crystal's structure, and relaxing or resizing it with learned potentials"}, "values": {"stable_charges": null, "transition_levels": null, "formation_energy_with_fermi_level_at_valence_band_top_eV": null, "formation_energy_with_fermi_level_in_mid_gap_eV": null}, "ground_state": {"method": "r²SCAN", "program": "our DFT code", "energy_above_hull_meV_per_atom": 0, "magnetic_order": "none"}, "notes_on_the_results": {"notes": ["The band edges are HSE06's, by our DFT code, 5.1 eV apart. Aligned by the mean electrostatic potential, HSE06's valence-band top lies 0.70 eV below r²SCAN's, and its conduction-band bottom 0.30 eV above r²SCAN's, whose gap is 4.09 eV with the supercell's settings. These values leave out spin–orbit coupling, which hardly changes the ground state's gap. Unless it is said below, a deep level stays put while those edges move, so its depth changes by that edge's shift.", "The defect's levels aren't settled, since at a charge of +2 a run didn't finish or didn't settle, and at a charge of −2 and −3 the whole cell rearranged. Started from the same rearrangement, the perfect supercell falls by 1.78 eV in PBEsol, so at the search's rough settings the crystal itself isn't stable.", "The study goes on without counting those runs of the defect, so none of the numbers below is settled. That leaves no calculated state at a charge of +2, −2 and −3, though one there may be stable. It may lie far lower, so any formation energy below may be far too high, and any charge beyond those that were calculated is a guess. Started from the distortion around one of the defect's states, the perfect supercell falls by 1.78 eV in PBEsol, and each state's energy may hold a gain of that kind. As the Fermi level rises through the gap, the defect's charge goes from +3 to +1, then −1. (+3/+1) isn't settled: at a charge of +2, a state that holds its electron may be missing. Whatever that state's energy, the charges +3 and +1 cross 0.23 eV above the valence-band top and 4.85 eV below the conduction-band bottom. The charge of +1 may not be stable at all, since the state at a charge of +2 may lie lower. (+1/−1) lies 1.34 eV above the valence-band top and 3.74 eV below the conduction-band bottom. It takes more than one electron at once, but there the charge 0 lies 0.04 eV higher, so near that a negative U isn't shown.", "At a charge of −1, its 6 nearest O (at first 2.00 to 2.15 Å away) move by up to 0.2 Å outwards and 0.1 Å inwards, and two O have formed a bond of 1.51 Å. At a charge of +1, one O atom nearby moves 1.5 Å, and then has 2 O at 1.46 Å. At a charge of +3, one O atom nearby moves 1.9 Å, into the empty site, and then has 2 O at 1.42 Å, while one other O atom moves 1.6 Å, and 4 atoms have between them formed 3 O–O bonds of 1.42 to 1.52 Å.", "Formation energy, not settled: 1.96 eV with the Fermi level in mid-gap (1.36 eV at the valence-band top and −0.58 eV at the conduction-band bottom), under the conditions of growth that favour the defect most, with a chemical potential, counted from the element at 0 K, of −8.02 eV for Sc, in equilibrium with O₂ gas at 1000 K and 1 bar and solid Sr₃TeO₆ from the Materials Project. Under the conditions that favour it least, it costs 1.78 eV more. Where the energy is below zero, the defect would form until it had moved the Fermi level.", "At a charge of +1 the defect can capture an electron from the conduction-band bottom, which frees 3.70 eV. Its luminescence isn't settled, since its levels aren't, so these numbers are only for information. The atoms then move, by 6.5 amu^½ Å in mass-weighted distance, and give 2.98 eV to phonons, so the emission peaks at 0.72 eV. Of that relaxation, 0.27 eV is the correction for the cell's size, mostly for the ions' polarisation beyond it. The motion and its forces are only those within the cell. By the forces that set off that motion, the phonons' mean energy is 38 meV, and so the Huang–Rhys factor is 79. That makes the band 0.79 eV wide at half its height in the cold, and 1.00 eV at 300 K. The two states' parabolas cross 0.04 eV up, which is the classical barrier to capture without light. Any error in HSE06's gap passes into these energies. This capture is at the level (+1/0), 1.38 eV above the valence-band top and 3.70 eV below the conduction-band bottom. That isn't among the levels above, since the state at a charge of 0 misses being stable by 0.04 eV where it comes nearest. In that state, with one unpaired electron and 77% of the atoms' spin on two O, one O atom nearby moves 1.3 Å, and then has 1 O at 1.37 Å.", "At a charge of +3, +1, 0, −1, −2 and −3 at least one starting structure didn't settle, or rearranged the whole cell, and is left out. At a charge of −1 or above, the vacancy's holes can bond the anions around it in many ways. So further starting structures brought those anions together, or moved one towards the empty site. The most promising new structures, if any, were also relaxed in r²SCAN, and count where it finds them clearly lower. A still lower one isn't ruled out.", "These further numbers aren't settled. States at a charge of −2 and −3 aren't counted, since the whole cell rearranged. If they are counted, then by r²SCAN's own states, at +3, +1, 0, −1, −2 and −3, (+1/−3) lies 1.29 eV above the valence-band top, and the uncounted state at a charge of −2 misses being stable by 0.36 eV. A rearranged cell's energy may include the 1.78 eV that the perfect supercell gains too. The formation energy in mid-gap is then −0.65 eV, under the conditions of growth that favour the defect most. With a calculated band mass of 0.81 free-electron masses, a hydrogen-like model would bind the electron at a charge of +2 by roughly 0.07 eV."], "on_the_method": {"known_error": "This sort of defect wasn't checked systematically, but donors' levels deeper than 0.1 eV were 0.4 eV from measured ones on average, and anion vacancies' 0.6 eV; formation energies were 0.5 eV off for Schottky and Frenkel pairs, nearly all in halides, and a like calculation of neutral oxygen vacancies was 0.8 eV off."}}, "run_times": {"this_property": ["Our DFT code, r²SCAN single point (15 atoms, 4×4×4 k-mesh): 8 s on 4 vCPUs (Intel Xeon).", "Our DFT code, HSE06 single point with band energies (15 atoms, 36 k-points, bands at 2 k-points): 50 s on 16 vCPUs (Intel Xeon).", "Our DFT code, r²SCAN single point with band energies (15 atoms, 100 k-points, bands at 4 k-points): 9 s on 4 vCPUs (Intel Xeon).", "Our DFT code, r²SCAN DFPT Γ-point phonons, permittivity and Born charges with their ground state (15 atoms, 4×4×4 k-mesh, further k-points of its own for the field's response): 31 s on 16 vCPUs (Intel Xeon).", "pydefect, finite-size charge corrections, 41 runs: 1 to 4 s each on 4 vCPUs, summing to 92 s.", "Its runs, timed or not, include those on the perfect crystal, and any on an element, but not those behind its hull of competing phases."]}}